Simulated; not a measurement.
{"formula": "Rb2LiYbF6", "space_group": "Fm-3m", "property": "electric field gradients and quadrupole couplings", "method": {"name": "r²SCAN", "program": "dft", "known_error": "In our tests on 74 crystals, none a known magnet or with a U, 83 quadrupole couplings lay typically 10% from the measured ones, but small ones can be far off, and in four salts with nearly degenerate d orbitals Fe's Mössbauer splittings were mostly 1.6 to 3 times too large."}, "notes": ["The gradients are for atoms at rest. Vzz is the tensor's principal value of largest size. A coupling is the size of eQVzz/h, for the isotope's tabulated quadrupole moment Q (Stone, IAEA, INDC(NDS)-0833, 2021).", "Spin–orbit coupling is left out, which can move the gradients at and beside Yb. In our tests it moved some heavy elements' by next to nothing, and Bi's in Bi₂Se₃ by over half.", "The gradients are those of the magnetic state, whose order, uneven filling of the orbitals or slight distortion can give a site a gradient or an asymmetry that the structure's symmetry forbids. Where it makes a site's atoms differ, the largest is given. An NQR line leaves out the hyperfine field of that order, which would split it.", "The remaining notes are on the crystal's structure and ground state.", "r²SCAN binds trivalent Yb too weakly, by about 0.6 eV for each Yb atom beyond its usual error, and divalent YbCl₂ by 0.4, in our tests against measurement. It also puts Yb's filled 4f levels too high, which narrows the gap of a compound of divalent Yb or closes it.", "Beside the open 4f shell of trivalent Ce, Eu or Yb, the gap in r²SCAN usually opens at the 4f levels, and was 4 to 8 times too narrow in our tests on five oxides.", "With spin–orbit coupling a gap in r²SCAN is usually too narrow, so it needn't be nearer the real one than the gap without.", "r²SCAN can choose the wrong magnetic order, or give one to a crystal that really has none."], "caution": "The crystal's structure or ground state is in some doubt; see the notes after the results.", "structure": {"cell": {"a": 8.477}, "sites": [["Rb", "8c", 0.25, 0.25, 0.25], ["Li", "4a", 0, 0, 0], ["Yb", "4b", 0.5, 0.5, 0.5], ["F", "24e", 0.2479, 0, 0]], "relaxed_in": "r²SCAN", "starting_structure": "a guess, made by putting other elements into another crystal's structure, and relaxing or resizing it with learned potentials"}, "values": {"sites": {"Rb": {"Vzz_1e21_V_per_m2": -0.093, "asymmetry": 0.0, "isotope": "87Rb", "quadrupole_coupling_size_MHz": 0.3, "highest_NQR_line_MHz": 0.15}, "Li": {"Vzz_1e21_V_per_m2": 0.0}, "Yb": {"Vzz_1e21_V_per_m2": null}, "F": {"Vzz_1e21_V_per_m2": 2.17, "asymmetry": 0.09, "Vzz_axis": "along its bonds to Li and Yb"}}}, "ground_state": {"method": "r²SCAN", "program": "dft", "energy_above_hull_meV_per_atom": 2, "magnetic_order": "ferromagnetic", "kind_of_order_is_decided_in_this_method": false}, "notes_on_the_results": {"notes": ["In 10²¹ V/m², Vzz comes out as −1.18 (asymmetry 0.00) at Yb. That isn't given as a value, since the f shell may be partly filled, and this calculation can't be relied on for which of its orbitals are filled.", "Among the atoms of F, Vzz lies along 3 different directions.", "By Löwdin's projections, F's p orbital along the axis of Vzz holds 1.89 electrons, and the two across it 1.91 each on average. These counts move charge from anions to cations, so they compare only between sites with like neighbours, and to about 0.03 electron. In our tests an imbalance of under 0.2 electron followed the gradient poorly.", "The remaining notes are on the crystal's structure and ground state.", "The magnetic order is undecided, since the lowest states are too close to rank with confidence.", "A distortion to a lower symmetry strains the crystal by up to 0.4%, which is averaged out in the structure that is given."]}, "run_times": {"this_property": ["r²SCAN single point with electric field gradients (10 atoms, 7×7×7 k-mesh, spin-polarised): 53 s on 4 vCPUs (Intel Xeon).", "r²SCAN single point (10 atoms, 7×7×7 k-mesh, spin-polarised): 78 s on 4 vCPUs (Intel Xeon).", "Together these used 8.7 vCPU-minutes."]}}